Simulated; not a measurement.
{"formula": "MgInNpCl6", "space_group": "P-31c", "property": "electric field gradients and quadrupole couplings", "method": {"name": "r²SCAN+U (U = 1 eV on Np)", "program": "dft", "known_error": "In our tests on 74 crystals, none a known magnet or with a U, 83 quadrupole couplings lay typically 10% from the measured ones, but small ones can be far off, and in four salts with nearly degenerate d orbitals Fe's Mössbauer splittings were mostly 1.6 to 3 times too large."}, "notes": ["The gradients are for atoms at rest. Vzz is the tensor's principal value of largest size. A coupling is the size of eQVzz/h, for the isotope's tabulated quadrupole moment Q (Stone, IAEA, INDC(NDS)-0833, 2021).", "Spin–orbit coupling is left out, which can move the gradients at and beside In and Np. In our tests it moved some heavy elements' by next to nothing, and Bi's in Bi₂Se₃ by over half.", "The gradients are those of the magnetic state, whose order, uneven filling of the orbitals or slight distortion can give a site a gradient or an asymmetry that the structure's symmetry forbids. Where it makes a site's atoms differ, the largest is given. An NQR line leaves out the hyperfine field of that order, which would split it.", "The remaining notes are on the crystal's structure and ground state.", "The ground state's moments on neptunium are the spins alone, without the orbital moments that spin–orbit coupling brings. The real moments on neptunium, and their order, may be quite different, or they may vanish.", "With spin–orbit coupling a gap in r²SCAN+U is usually too narrow, so it needn't be nearer the real one than the gap without.", "r²SCAN+U can choose the wrong magnetic order, or give one to a crystal that really has none."], "caution": "The crystal's structure or ground state is in some doubt; see the notes after the results.", "structure": {"cell": {"a": 6.947, "c": 13.443}, "sites": [["Mg", "2c", "1/3", "2/3", 0.25], ["In", "2b", 0, 0, 0], ["Np", "2d", "2/3", "1/3", 0.25], ["Cl", "12i", 0.0267, 0.3822, 0.1418]], "relaxed_in": "r²SCAN+U (U = 1 eV on Np)", "starting_structure": "a calculated one from the Alexandria database"}, "values": {"sites": {"Mg": {"Vzz_1e21_V_per_m2": -0.035, "asymmetry": 0.0, "isotope": "25Mg", "quadrupole_coupling_size_MHz": 0.166, "highest_NQR_line_MHz": 0.05}, "In": {"Vzz_1e21_V_per_m2": -0.75, "asymmetry": 0.0, "isotope": "115In", "quadrupole_coupling_size_MHz": 14.0, "highest_NQR_line_MHz": 2.34}, "Np": {"Vzz_1e21_V_per_m2": null}, "Cl": {"Vzz_1e21_V_per_m2": -4.47, "asymmetry": 0.38, "Vzz_axis": "at 87° to its shortest bond (to Mg)", "isotope": "35Cl", "quadrupole_coupling_size_MHz": 8.83, "highest_NQR_line_MHz": 4.52}}}, "ground_state": {"method": "r²SCAN+U", "program": "dft", "energy_above_hull_meV_per_atom": 60, "magnetic_order": "ferromagnetic", "kind_of_order_is_decided_in_this_method": false}, "notes_on_the_results": {"notes": ["In 10²¹ V/m², Vzz comes out as +18.1 (asymmetry 0.00) at Np. That isn't given as a value, since the f shell may be partly filled, and this calculation can't be relied on for which of its orbitals are filled.", "By Löwdin's projections, Cl's p orbital along the axis of Vzz holds 1.90 electrons, and the two across it 1.82 each on average. These counts move charge from anions to cations, so they compare only between sites with like neighbours, and to about 0.03 electron. In our tests an imbalance of under 0.2 electron followed the gradient poorly.", "The remaining notes are on the crystal's structure and ground state.", "The magnetic order is undecided, since the lowest states are too close to rank with confidence.", "The electrons with a U may settle in several states, and this is the lowest that a search found in this cell."]}, "run_times": {"this_property": ["r²SCAN+U single point with electric field gradients (18 atoms, 75 k-points, spin-polarised): 35 s on 16 vCPUs (Intel Xeon).", "r²SCAN+U single point (18 atoms, 75 k-points, spin-polarised): 16 s on 16 vCPUs (AMD EPYC).", "Together these used 14 vCPU-minutes."]}}